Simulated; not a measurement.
{"formula": "Sr8As5Te", "space_group": "I-4", "property": "Bader charges", "method": {"name": "r²SCAN+rVV10, with Bader's analysis of the density", "program": "our DFT code", "known_error": "In our tests on over 100 crystals, our DFT code's and VASP's mean charges of an element differed by 0.01 e in the median, and by about 0.3 e at most, in perchlorates, where our DFT code's match a calculation with all the electrons."}, "notes": ["A Bader charge is not an oxidation state: in a salt it's usually smaller, and in an alloy it also counts how the atoms share the space.", "Our own script averages the atoms' charges, and gives any maximum of the density on a bond between two like atoms of a non-metal or metalloid to those atoms.", "Electrons between the atoms, as in an electride, count as an atom's unless the density has a maximum there.", "The values leave out spin–orbit coupling."], "structure": {"cell": {"a": 9.517, "c": 9.455}, "sites": [["Sr", "8g", 0.0689, 0.3152, 0.9384], ["Sr", "8g", 0.0731, 0.1706, 0.3076], ["As", "2a", 0, 0, 0], ["As", "8g", 0.1281, 0.249, 0.6229], ["Te", "2c", 0, 0.5, 0.25]], "relaxed_in": "r²SCAN+rVV10", "starting_structure": "a calculated one from the Alexandria database"}, "values": {"mean_charges_e": {"Sr": 1.39, "As": -1.92, "Te": -1.49}, "mean_basin_volumes_Å3": {"Sr": 20.5, "As": 43.4, "Te": 47.1}}, "ground_state": {"method": "r²SCAN+rVV10", "program": "our DFT code", "energy_above_hull_meV_per_atom": 10, "magnetic_order": "none"}, "notes_on_the_results": {"notes": ["The remaining notes are on the crystal's structure and ground state.", "The ground state's Fermi level lies about 0.4 eV below a gap of about 1.9 eV, with 1 hole between them for every 14 atoms."]}, "run_times": {"this_property": ["Our DFT code, r²SCAN+rVV10 single point with Bader charges (14 atoms, 6×6×6 k-mesh): 24 s on 16 vCPUs (AMD EPYC)."]}}